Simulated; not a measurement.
{"formula": "Ta2VPtN", "space_group": "P4/mmm", "property": "electric field gradients and quadrupole couplings", "method": {"name": "r²SCAN", "program": "dft", "known_error": "In our tests on 74 crystals, none a known magnet or with a U, 83 quadrupole couplings lay typically 10% from the measured ones, but small ones can be far off, and in four salts with nearly degenerate d orbitals Fe's Mössbauer splittings were mostly 1.6 to 3 times too large."}, "notes": ["The gradients are for atoms at rest. Vzz is the tensor's principal value of largest size. A coupling is the size of eQVzz/h, for the isotope's tabulated quadrupole moment Q (Stone, IAEA, INDC(NDS)-0833, 2021).", "Spin–orbit coupling is left out, which can move the gradients at and beside Ta and Pt. In our tests it moved some heavy elements' by next to nothing, and Bi's in Bi₂Se₃ by over half.", "The gradients are those of the magnetic state, whose order, uneven filling of the orbitals or slight distortion can give a site a gradient or an asymmetry that the structure's symmetry forbids. Where it makes a site's atoms differ, the largest is given. An NQR line leaves out the hyperfine field of that order, which would split it.", "The remaining notes are on the crystal's structure and ground state.", "r²SCAN can give a metal moments that are too large, or that the real one lacks, and can choose the wrong order."], "caution": "Some of these results are doubtful; see the notes after them.", "values": {"sites": {"Ta": {"Vzz_1e21_V_per_m2": -28.7, "asymmetry": 0.65, "isotope": "181Ta", "quadrupole_coupling_size_MHz": 2199, "highest_NQR_line_MHz": 450}, "V": {"Vzz_1e21_V_per_m2": -5.66, "asymmetry": 0.0, "Vzz_axis": "along c (towards a neighbouring N)", "isotope": "51V", "quadrupole_coupling_size_MHz": 7.12, "highest_NQR_line_MHz": 1.53}, "Pt": {"Vzz_1e21_V_per_m2": null}, "N": {"Vzz_1e21_V_per_m2": 0.56, "asymmetry": 0.0, "isotope": "14N", "quadrupole_coupling_size_MHz": 0.275, "highest_NQR_line_MHz": 0.206}}}, "structure": {"cell": {"a": 4.191, "c": 3.992}, "sites": [["Ta", "2e", 0, 0.5, 0.5], ["V", "1a", 0, 0, 0], ["Pt", "1c", 0.5, 0.5, 0], ["N", "1b", 0, 0, 0.5]], "relaxed_in": "r²SCAN", "starting_structure": "a calculated one from the Alexandria database"}, "ground_state": {"method": "r²SCAN", "program": "dft", "energy_above_hull_meV_per_atom": 54, "magnetic_order": "antiferromagnetic"}, "notes_on_the_results": {"notes": ["In 10²¹ V/m², Vzz comes out as −8.29 (asymmetry 0.00) at Pt. That isn't given as a value, since it's what is left of large parts that cancel, on which our codes have disagreed.", "By Löwdin's projections, V's d orbitals hold 3.85 electrons, and dxy + dx²−y² − (dxz + dyz)/2 − dz² is +0.04, with z along the axis of Vzz. These counts move charge from anions to cations, so they compare only between sites with like neighbours, and to about 0.03 electron. A positive imbalance makes Vzz more positive, but uneven p orbitals, which aren't counted, often outweigh it.", "At Ta and N, a coarser mesh of k-points may change the gradient by up to a quarter, or by 0.04 × 10²¹ V/m² where it is small."]}, "run_times": {"this_property": ["r²SCAN single point with electric field gradients, 2 runs (10 atoms, spin-polarised): 25 s (1,296 k-points) and 41 s (2,744 k-points) on 16 vCPUs (AMD EPYC).", "r²SCAN single point (10 atoms, 648 k-points, spin-polarised): 16 s on 16 vCPUs (AMD EPYC).", "Together these used 22 vCPU-minutes."]}}